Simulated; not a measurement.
{"formula": "(NH4)2VOF4", "space_group": "Pna2_1", "property": "band gap and magnetic moments under pressure", "method": {"name": "r²SCAN+U+rVV10 (U = 1 eV on V), from cells of slightly less and more volume with the shape and atoms relaxed, at 0 K", "program": "dft", "known_error": "In our tests of r²SCAN on nine mostly stiff crystals without moments, the gap's dE/d ln V was on average 1.0 eV from the measured one and its dE/dP 7 meV per GPa, though a soft crystal's error per GPa can be many times that, and those tests say nothing of a magnet's slopes."}, "notes": ["Its molecules, chains or layers are only weakly bound to one another, so the modulus, and any slope per GPa, is rough.", "The remaining notes are on the crystal's structure and ground state.", "r²SCAN+U+rVV10 can choose the wrong magnetic order, or give one to a crystal that really has none.", "A U can give moments to a compound with one d electron that really has none, as it does the metal SrVO₃, and VO₂, whose ions really pair."], "caution": "Some of these results are doubtful; see the notes after them.", "structure": {"cell": {"a": 7.562, "b": 11.701, "c": 5.7}, "sites": [["N", "4a", 0.0079, 0.233, 0], ["N", "4a", 0.1599, 0.4103, 0.4927], ["H", "4a", 0.0259, 0.7784, 0.6734], ["H", "4a", 0.0384, 0.1555, 0.9281], ["H", "4a", 0.0483, 0.3685, 0.5475], ["H", "4a", 0.092, 0.7282, 0.4069], ["H", "4a", 0.1138, 0.2876, -0.0068], ["H", "4a", 0.1531, 0.4236, 0.3149], ["H", "4a", 0.1735, 0.488, 0.5783], ["H", "4a", 0.2286, 0.8621, 1.0232], ["V", "4a", 0.1683, 0.0709, 0.5145], ["O", "4a", 0.2006, 0.6333, 0.1984], ["F", "4a", -0.0028, 0.1898, 0.4701], ["F", "4a", 0.0055, 1.0112, 0.7554], ["F", "4a", 0.2118, 0.6107, 0.7331], ["F", "4a", 0.221, 0.4229, 1.0037]], "relaxed_in": "r²SCAN+U+rVV10 (U = 1 eV on V)", "starting_structure": "a calculated one from the Materials Project"}, "values": {"gap_slope_with_pressure_meV_per_GPa": -19.9, "gap_slope_with_log_volume_eV": 0.74, "least_direct_gap_slope_with_log_volume_eV": 0.73, "log_moment_slope_with_log_volume": 0.08, "hydrostatic_bulk_modulus_GPa": 37.3}, "ground_state": {"method": "r²SCAN+U+rVV10", "program": "dft", "energy_above_hull_meV_per_atom": 8, "band_gap_eV": 2.27, "magnetic_order": "ferromagnetic", "kind_of_order_is_decided_in_this_method": false}, "notes_on_the_results": {"notes": ["With 2% less and more volume (steps of 0.02 in ln V), and the shape and atoms relaxed, in the same magnetic order, the pressure changes by +0.79 and −0.70 GPa, which is a bulk modulus of 37.3 GPa. Each 1% of volume changes a by 0.47%, b by 0.23% and c by 0.29%.", "The r²SCAN+U+rVV10 gap changes by −14 meV when squeezed and by +16 meV when stretched, so dE/d ln V is 0.74 eV and dE/dP is −19.9 meV per GPa.", "The gap stays direct, so the least direct gap has nearly the same slope.", "The integral of the spin density's size, which is 0.08 μB per atom, changes by −0.17% when squeezed and by +0.17% when stretched, so d ln m/d ln V is 0.08. The net moment doesn't change.", "A slope of under 1 eV in the volume is within the method's error, so even its sign is unsure.", "The remaining notes are on the crystal's structure and ground state.", "The magnetic order is undecided, since the lowest states are too close to rank with confidence."]}, "run_times": {"this_property": ["r²SCAN+U+rVV10 relaxation in a fixed cell, 8 runs (64 atoms, 80 k-points, spin-polarised): from 50 s (1 step) to 5.1 min (4 steps) on 16 vCPUs, summing to 22 min.", "r²SCAN+U+rVV10 single point with band energies, 3 runs (64 atoms, 80 k-points, bands at 34 k-points, spin-polarised): 36 to 82 s each on 16 vCPUs, summing to 2.6 min.", "Together these used 6.6 vCPU-hours."]}}